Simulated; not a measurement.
{"formula": "ZrFe2", "space_group": "Fd-3m", "property": "relaxed structure and ground state", "method": {"name": "revPBE", "program": "dft", "in_general": "The crystal is relaxed with density functional theory in a plane-wave PAW code, using revPBE, a GGA functional, with spin. DFT starts from a learned potential's guess (PET-MAD or PET-OMat) where that lies near the starting structure, and from the starting structure too where the guess goes far. A few collinear magnetic orders are tried wherever a moment survives, and the relaxation keeps the starting symmetry unless such an order lowers it. All this is at 0 K, for perfectly ordered crystals, without zero-point energy, spin–orbit coupling, a Hubbard U or long-range dispersion forces."}, "structure": {"origin_choice": 2, "cell": {"a": 7.081}, "sites": [["Zr", "8a", 0.125, 0.125, 0.125], ["Fe", "16d", 0.5, 0.5, 0.5]], "relaxed_in": "revPBE", "starting_structure": "a measured one from the Crystallography Open Database", "before_relaxation": {"space_group": "Fd-3m", "origin_choice": 2, "cell": {"a": 7.087}, "sites": [["Zr", "8a", 0.125, 0.125, 0.125], ["Fe", "16d", 0.5, 0.5, 0.5]]}}, "values": {"volume_Å3_per_atom": 14.79, "density_g_per_cm3": 7.59, "formation_energy_eV_per_atom": -0.286, "band_gap_eV": 0.0, "magnetic_order": "ferromagnetic", "net_spin_moment_μB_per_formula_unit": 3.16, "largest_atomic_spin_moment_μB": 2.0}, "measured": ["Measured at an unlisted temperature: a = 7.087 Å (Brückner et al., Physica Status Solidi 23, 475, 1967; COD 1523305). The relaxed volume is 0.2% smaller."], "notes_on_the_results": {"notes": ["Relaxed ZrFe₂: space group Fd-3m, 6 atoms in the primitive cell, 14.79 Å³ per atom, 7.59 g/cm³", "Neighbours: Zr has 12 Fe at 2.94 Å and 4 Zr at 3.07 Å. Fe has 6 Fe at 2.50 Å and 6 Zr at 2.94 Å [icosahedron].", "Formation energy: −0.286 eV per atom, from hcp Zr (space group P6_3/mmc) and ferromagnetic bcc Fe (space group Im-3m).", "Magnetism: ferromagnetic, with a net moment of 3.16 μB per formula unit (μ₀M = 0.830 T). The moments within atomic spheres, whose radii are about 0.4 of each atom's shortest bond and so grow with it, are Zr −0.47, Fe 2.00 μB. The opposed moments on Zr are too small to count in the order's name, and over 0.5 μB they would make it ferrimagnetic.", "This is the lowest state found from 12 collinear starts. On the structure relaxed from parallel spins, rougher runs with fewer k-points give the states these energies in meV per Fe, by the share of Fe–Fe pairs that are opposed: parallel, 0; 1/4 at 2.50 Å and half at 4.34 Å, +88; 1/3 at 2.50 Å and 2/3 at 4.34 Å, +142; 2/3 at 2.50 Å and 2/3 at 4.34 Å (1.3 μB on Fe), +185. With each relaxed and with the full k-points, the best other state lies 83 meV per Fe higher. The list leaves out further states, from +218 up.", "Band gap (revPBE): none, so it is a metal. The density of states at the Fermi level, averaged over about 0.1 eV, is 0.69 per eV per atom. Its spin polarisation is 6%, in favour of the minority spin."]}, "run_times": {"this_calculation": ["revPBE single point, 7 runs (spin-polarised): from 3 s (6 atoms, 7×7×7 k-mesh, light settings) to 14 s (12 atoms, 216 k-points, light settings) on 4 vCPUs (AMD EPYC), summing to 44 s.", "revPBE relaxation (6 atoms, 432 k-points, spin-polarised, 5 steps): 16 s on 4 vCPUs (AMD EPYC).", "revPBE relaxation (12 atoms, 256 k-points, spin-polarised, 5 steps): 11 s on 16 vCPUs (AMD EPYC).", "revPBE single point, 12 runs: from 3 s (6 atoms, 7×7×7 k-mesh, light settings) to 29 s (12 atoms, 500 k-points, spin-polarised) on 4 vCPUs (AMD EPYC), summing to 2.5 min.", "revPBE single point with band energies (6 atoms, 1,024 k-points, bands at 96 k-points, spin-polarised): 19 s on 4 vCPUs (AMD EPYC).", "Together these used 18 vCPU-minutes."]}}